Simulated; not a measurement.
{"material": "Hf0.5Zr0.5O2 with Al on 6.25% of the cation sites and compensating vacancies on 1.56% of the O sites, as a (001) film at +1% biaxial strain", "series": ["Hf0.5Zr0.5O2 with 2 Al on cation sites and 1 anion vacancy, in a cell of 32 formula units, as a (001) film: the strain changes", "Fluorite oxides with 2 Al on cation sites and 1 anion vacancy, in a cell of 32 formula units, as a (001) film at +1% strain: the host changes", "Hf0.5Zr0.5O2 with 2 X on cation sites and 1 anion vacancy, in a cell of 32 formula units, as a (001) film at +1% strain: the element X changes"], "method": "Plane-wave PAW DFT in our DFT code, with static nuclei, in a neutral periodic cell of 32 formula units, Hf15Zr15Al2O63. Structures were searched with the learned potential PET-MAD, which also proposed the steps, and relaxed on r²SCAN+rVV10's forces at the k-point (¼, ¼, ¼). Values in r²SCAN, PBEsol and LDA are each relaxed again in that functional, on its own lattice, and HSE06's are single points on the r²SCAN+rVV10 structures. Energies, gaps and charges are taken on four k-points that include Γ, after a search for lower electronic states, which also tries spin in the main method, and in the others if the gap is narrow. A gap is between the last filled and the first empty level there, a defect's included. The smooth cutoff is centred at 570 eV, or 510 eV in HSE06. The film is a bulk cell with no surfaces, whose plane is held at this strain from the same composition's stress-free polar phase (positive is tensile). It can stretch and shear out of that plane. The polar phase's long axis is a, its polar and spacer layers alternate along b, and its polar axis is c. Space groups are those of the pure oxides. Each phase was tested for a plateau by relaxing its atoms further, towards 0.001 eV/Å, and then its cell if they moved, and any fall of over 0.5 meV per formula unit was kept. The cations are in one fixed quasi-random arrangement. Coordinations are Hoppe's effective ones, with their weighted bond lengths. PET-MAD tried each compensating vacancy or guest anion on each site in turn, separately in each stress-free phase. The search for the tetragonal phase leans against forms in which Hf and Zr lose their eighth bond, and of two searches for a sevenfold phase, one that keeps it whole is preferred to one that half collapses. Each rival phase is clamped to the same plane, in the lowest of the orientations that fit it best. The polar phase has the film's named orientation, and is listed again in its own lowest one, which is the fair match for its rivals. Lattices are in the first one's axes. The orientations that are tried follow the pure phase's shape and symmetry, so with dopants or vacancies an untried one can lie lower. The other methods keep the main one's orientations, which needn't be their lowest, as the functionals differ in how far they favour a denser one. A phase that wasn't found may last in an orientation that fits less well. Two cells' levels are lined up by the mean electrostatic potential at their O atoms. There is no vibrational, surface or interface energy.", "known_errors": ["The checks against measurements give mean differences, for r²SCAN+rVV10 unless another method is named. Our marks were set beforehand. A value's is in brackets, and changes between compositions or stresses have to be within 50% of their size, with 80% going the right way.", "The polar phase's lattice constants, against measured ones of HfO2 with Ce, Y or Zr and of ZrO2: 0.6% off on 16 values (mark 1%). This met our marks.", "The HSE06 gap, against a film of Hf0.5Zr0.5O2: 6% too high on 1 value (mark 10%). This met our marks.", "The tetragonal phase's energy over the monoclinic's at 0 K, against the heats of that change in hot HfO2 and ZrO2: 28% too high on 2 values (mark 30%); the change is 98% off. This missed our marks.", "Whether the dopants with which one lab found a high remanent polarisation (Y, La, Sr, Ba, Nd, Sm and Er) favour polar over monoclinic HfO2, at 6.25%, more than those with a low one (Al, Ga, In, Mg, Co and Ni): 42 of 42 pairs go the right way. This met our marks. The order within either group wasn't tested.", "Which way HfO2's phases move with more Y, Sr, Ba, Mg or Ce, against experiment: 5 of 6 go the right way. This met our marks. The wrong one is Mg's.", "Other dopants weren't checked, nor the effects of vacancies or strain.", "VASP's r²SCAN+rVV10 differs by 6% on 23 energies (of 36 meV per formula unit on average).", "In undoped crystals, on 33 energies (of 47 meV per formula unit on average), the differences from the RPA are 6% for r²SCAN+rVV10, 33% for r²SCAN, 13% for PBEsol, 35% for LDA and 50% for HSE06.", "A doped cell's stress-free phases are searched twice, the second time harder. So a lower form may remain.", "Another quasi-random arrangement of the dopants changed 84 energies between phases by 24% on average, and 28 meV per formula unit at most."], "doubts": ["Some of these results are doubtful; see the notes after them."], "energy_over_the_polar_phase_meV_per_formula_unit": {"monoclinic (P2₁/c)": {"r²SCAN+rVV10": -32.9, "r²SCAN": -50.5, "PBEsol": -49.3, "LDA": -35.7, "HSE06": -60.1, "methods_agree_on_the_sign": "yes"}, "antipolar orthorhombic (Pbca)": {"r²SCAN+rVV10": -0.8, "r²SCAN": 6.3, "PBEsol": -0.7, "LDA": -5.1, "HSE06": 10.4, "methods_agree_on_the_sign": "no"}, "tetragonal (P4₂/nmc)": {"r²SCAN+rVV10": 8.9, "PBEsol": 5.2, "LDA": 7.7, "HSE06": 3.3, "methods_agree_on_the_sign": "yes among these, but there is no value in r²SCAN"}, "best-oriented polar": {"r²SCAN+rVV10": -5.0, "r²SCAN": -5.0, "PBEsol": -4.7, "LDA": -4.6, "HSE06": -4.1, "methods_agree_on_the_sign": "yes"}}, "lowest_of_these": {"r²SCAN+rVV10": "monoclinic", "r²SCAN": "monoclinic", "PBEsol": "monoclinic", "LDA": "monoclinic", "HSE06": "monoclinic"}, "changes": {"from": "Hf0.5Zr0.5O2 with Al on 6.25% of the cation sites and compensating vacancies on 1.56% of the O sites, as a (001) film at 0% biaxial strain", "the monoclinic (P2₁/c) phase's energy over that of the polar phase in the film's named orientation, in meV per formula unit": {"r²SCAN+rVV10": -9.3, "r²SCAN": -13.9, "PBEsol": -8.3, "LDA": -5.8, "HSE06": -13.6, "methods_agree_on_the_sign": "yes"}, "the antipolar orthorhombic (Pbca) phase's energy over that of the polar phase in the film's named orientation, in meV per formula unit": {"r²SCAN+rVV10": -1.8, "r²SCAN": -0.3, "PBEsol": -2.3, "LDA": -3.9, "HSE06": 0.0, "methods_agree_on_the_sign": "too close to tell"}, "the tetragonal (P4₂/nmc) phase's energy over that of the polar phase in the film's named orientation, in meV per formula unit": {"r²SCAN+rVV10": -4.9, "PBEsol": -7.8, "LDA": -1.8, "HSE06": -9.9, "methods_agree_on_the_sign": "too close to tell among these, but there is no value in r²SCAN", "note": "In the other case the tetragonal cell has lost many of its eighth bonds."}, "the best-oriented polar phase's energy over that of the polar phase in the film's named orientation, in meV per formula unit": {"r²SCAN+rVV10": -5.0, "r²SCAN": -5.0, "PBEsol": -4.7, "LDA": -4.6, "HSE06": -4.1, "methods_agree_on_the_sign": "yes"}, "the polar phase's gap, in eV": {"r²SCAN+rVV10": -0.07, "r²SCAN": -0.06, "PBEsol": -0.05, "LDA": -0.05, "HSE06": -0.06, "methods_agree_on_the_sign": "yes"}, "the polar phase's last filled and first empty levels, in eV": {"HSE06": [-0.03, -0.1]}}, "phases": {"polar orthorhombic (Pca2₁)": {"search": "PET-MAD relaxed 17 starts, of which 17 kept this phase, and r²SCAN+rVV10 refined 1.", "r²SCAN+rVV10": {"a_b_c_A": [5.293, 5.069, 5.023], "angles_deg": [90.2, 90.1, 90.0], "volume_per_cation_site_A3": 33.69, "by_element": {"Al": {"coordination": 4.9, "bond_A": 1.898, "bader_charge_e": 2.59}, "Hf": {"coordination": 6.5, "bond_A": 2.129, "bader_charge_e": 2.73}, "Zr": {"coordination": 6.4, "bond_A": 2.139, "bader_charge_e": 2.69}, "O": {"coordination": 3.2, "bond_A": 2.117, "bader_charge_e": -1.37}}, "mean_anion_shifts_from_fluorite_A": {"tetragonal_along_a": 0.368, "polar_along_c": 0.225, "antipolar_along_c": 0.243}, "mean_stress_in_the_plane_GPa": 4.0, "rms_shift_from_the_pure_phase_A": 0.17}, "r²SCAN": {"a_b_c_A": [5.313, 5.08, 5.038], "angles_deg": [90.3, 90.1, 90.0]}, "PBEsol": {"a_b_c_A": [5.283, 5.065, 5.016], "angles_deg": [90.3, 90.1, 90.0]}, "LDA": {"a_b_c_A": [5.23, 5.027, 4.972], "angles_deg": [90.2, 90.3, 90.0]}, "gap_eV": {"r²SCAN+rVV10": 3.98, "r²SCAN": 4.01, "PBEsol": 3.55, "LDA": 3.56, "HSE06": 5.11}, "lowest_sites_found": [{"what": "anion vacancy", "bonded_sites": ["Al", "Zr", "Zr"], "nearest_dopant_A": 2.1}]}, "monoclinic (P2₁/c)": {"search": "PET-MAD relaxed 22 starts, of which 22 kept this phase, and r²SCAN+rVV10 refined 4.", "r²SCAN+rVV10": {"a_b_c_A": [5.293, 5.069, 5.156], "angles_deg": [90.1, 99.4, 90.0], "volume_per_cation_site_A3": 34.12, "by_element": {"Al": {"coordination": 5.2, "bond_A": 1.914, "bader_charge_e": 2.59}, "Hf": {"coordination": 6.6, "bond_A": 2.115, "bader_charge_e": 2.72}, "Zr": {"coordination": 6.5, "bond_A": 2.122, "bader_charge_e": 2.68}, "O": {"coordination": 3.3, "bond_A": 2.106, "bader_charge_e": -1.37}}, "mean_stress_in_the_plane_GPa": -3.5}, "r²SCAN": {"a_b_c_A": [5.313, 5.08, 5.168], "angles_deg": [90.1, 99.4, 90.0]}, "PBEsol": {"a_b_c_A": [5.283, 5.065, 5.154], "angles_deg": [90.1, 99.7, 90.0]}, "LDA": {"a_b_c_A": [5.23, 5.027, 5.112], "angles_deg": [90.1, 99.7, 90.0]}, "gap_eV": {"r²SCAN+rVV10": 4.3, "r²SCAN": 4.33, "PBEsol": 3.74, "LDA": 3.7, "HSE06": 5.42}, "last_filled_and_first_empty_levels'_shifts_from_the_polar_phase_eV": {"HSE06": [0.13, 0.44]}, "lowest_sites_found": [{"what": "anion vacancy", "bonded_sites": ["Al", "Hf", "Zr"], "nearest_dopant_A": 2.1}]}, "antipolar orthorhombic (Pbca)": {"search": "PET-MAD relaxed 18 starts, of which 18 kept this phase, and r²SCAN+rVV10 refined 2.", "r²SCAN+rVV10": {"a_b_c_A": [5.293, 5.069, 4.959], "angles_deg": [90.5, 90.5, 90.0], "volume_per_cation_site_A3": 33.26, "by_element": {"Al": {"coordination": 4.8, "bond_A": 1.912, "bader_charge_e": 2.59}, "Hf": {"coordination": 6.8, "bond_A": 2.138, "bader_charge_e": 2.73}, "Zr": {"coordination": 6.6, "bond_A": 2.147, "bader_charge_e": 2.68}, "O": {"coordination": 3.3, "bond_A": 2.123, "bader_charge_e": -1.37}}, "mean_stress_in_the_plane_GPa": 3.7}, "r²SCAN": {"a_b_c_A": [5.313, 5.08, 4.971], "angles_deg": [90.5, 90.5, 90.0]}, "PBEsol": {"a_b_c_A": [5.283, 5.065, 4.954], "angles_deg": [90.4, 90.5, 90.0]}, "LDA": {"a_b_c_A": [5.23, 5.027, 4.917], "angles_deg": [90.4, 90.5, 90.0]}, "gap_eV": {"r²SCAN+rVV10": 4.15, "r²SCAN": 4.19, "PBEsol": 3.66, "LDA": 3.64, "HSE06": 5.29}, "last_filled_and_first_empty_levels'_shifts_from_the_polar_phase_eV": {"HSE06": [0.02, 0.21]}, "lowest_sites_found": [{"what": "anion vacancy", "bonded_sites": ["Al", "Zr", "Zr"], "nearest_dopant_A": 2.1}]}, "tetragonal (P4₂/nmc)": {"search": "PET-MAD relaxed 17 starts, of which 17 kept this phase, and r²SCAN+rVV10 refined 3.", "r²SCAN+rVV10": {"a_b_c_A": [5.293, 5.069, 5.052], "angles_deg": [89.1, 87.6, 90.0], "volume_per_cation_site_A3": 33.85, "by_element": {"Al": {"coordination": 4.0, "bond_A": 1.814, "bader_charge_e": 2.59}, "Hf": {"coordination": 6.1, "bond_A": 2.107, "bader_charge_e": 2.72}, "Zr": {"coordination": 6.5, "bond_A": 2.146, "bader_charge_e": 2.69}, "O": {"coordination": 3.1, "bond_A": 2.102, "bader_charge_e": -1.37}}, "mean_stress_in_the_plane_GPa": 2.1, "rms_shift_from_the_pure_phase_A": 0.33, "share_of_Hf_and_Zr_with_eight_bonds_of_those_that_vacancies_allow": 0.42}, "PBEsol": {"a_b_c_A": [5.283, 5.065, 5.055], "angles_deg": [88.7, 87.5, 90.0]}, "LDA": {"a_b_c_A": [5.23, 5.027, 5.002], "angles_deg": [88.9, 87.7, 90.0]}, "gap_eV": {"r²SCAN+rVV10": 4.49, "PBEsol": 4.02, "LDA": 3.99, "HSE06": 5.64}, "last_filled_and_first_empty_levels'_shifts_from_the_polar_phase_eV": {"HSE06": [-0.05, 0.48]}, "lowest_sites_found": [{"what": "anion vacancy", "bonded_sites": ["Al", "Hf", "Hf", "Hf"], "nearest_dopant_A": 2.4}]}, "best-oriented polar": {"search": "PET-MAD relaxed 18 starts, of which 18 kept this phase, and r²SCAN+rVV10 refined 2.", "r²SCAN+rVV10": {"a_b_c_A": [5.293, 5.069, 4.997], "angles_deg": [90.3, 89.8, 90.0], "volume_per_cation_site_A3": 33.51, "by_element": {"Al": {"coordination": 5.0, "bond_A": 1.899, "bader_charge_e": 2.59}, "Hf": {"coordination": 6.5, "bond_A": 2.127, "bader_charge_e": 2.73}, "Zr": {"coordination": 6.5, "bond_A": 2.137, "bader_charge_e": 2.69}, "O": {"coordination": 3.2, "bond_A": 2.115, "bader_charge_e": -1.37}}, "mean_stress_in_the_plane_GPa": 2.3}, "r²SCAN": {"a_b_c_A": [5.313, 5.08, 5.009], "angles_deg": [90.3, 89.8, 90.0]}, "PBEsol": {"a_b_c_A": [5.283, 5.065, 4.99], "angles_deg": [90.4, 89.9, 90.0]}, "LDA": {"a_b_c_A": [5.23, 5.027, 4.95], "angles_deg": [90.4, 89.8, 90.0]}, "gap_eV": {"r²SCAN+rVV10": 4.01, "r²SCAN": 4.04, "PBEsol": 3.57, "LDA": 3.57, "HSE06": 5.13}, "last_filled_and_first_empty_levels'_shifts_from_the_polar_phase_eV": {"HSE06": [-0.01, 0.02]}}, "non-polar orthorhombic (Pbcn)": {"not_found": "It wasn't found without stress, so it wasn't tried as a film."}}, "r²SCAN+rVV10_structure_of_the_polar_phase": {"cell_A": [[10.585, 0.0, 0.0], [0.0, 10.138, 0.0], [-0.019, -0.043, 10.046]], "fractional_positions": {"Al": "0.9997 0.9995 0.0079; 0.2185 0.4964 0.2702", "Hf": "0.0147 0.0065 0.4997; 0.9836 0.2318 0.7580; 0.0122 0.5033 0.5022; 0.9962 0.7475 0.2493; 0.2645 0.2434 0.4987; 0.2610 0.7337 0.4871; 0.4872 0.2515 0.2533; 0.4806 0.2474 0.7518; 0.5262 0.5112 0.9953; 0.5145 0.5075 0.4958; 0.4901 0.7437 0.2511; 0.7285 0.0081 0.7485; 0.7639 0.2434 0.9984; 0.7675 0.2407 0.4989; 0.7716 0.7481 0.9980", "Zr": "0.9882 0.2382 0.2439; 0.0224 0.5071 0.0049; 0.9828 0.7465 0.7494; 0.2353 0.0096 0.2443; 0.2402 0.0120 0.7448; 0.2675 0.2600 0.0194; 0.2324 0.5081 0.7443; 0.2733 0.7255 0.0138; 0.5075 0.0097 0.9985; 0.5135 0.0089 0.4957; 0.4774 0.7429 0.7425; 0.7365 0.0087 0.2435; 0.7421 0.5065 0.2500; 0.7365 0.5098 0.7448; 0.7640 0.7428 0.4959", "O": "0.1402 0.1463 0.1286; 0.1139 0.1386 0.3787; 0.1377 0.1459 0.6304; 0.0925 0.0851 0.8797; 0.0753 0.4038 0.1803; 0.1811 0.4064 0.4283; 0.0643 0.4046 0.6799; 0.1821 0.4068 0.9197; 0.1598 0.6215 0.1378; 0.1094 0.6333 0.3751; 0.1335 0.6415 0.6237; 0.1184 0.6572 0.8833; 0.0832 0.8946 0.1320; 0.1708 0.8944 0.4038; 0.0730 0.9045 0.6696; 0.3910 0.1194 0.1288; 0.3622 0.1062 0.3760; 0.3848 0.1081 0.6275; 0.3481 0.1225 0.8789; 0.3202 0.3622 0.1890; 0.4340 0.3374 0.4338; 0.3173 0.3440 0.6746; 0.4356 0.3478 0.9299; 0.4128 0.6278 0.1087; 0.3543 0.6000 0.3570; 0.3826 0.6082 0.6143; 0.3671 0.6058 0.8690; 0.3282 0.8508 0.1700; 0.4277 0.8383 0.4241; 0.3122 0.8433 0.6624; 0.3941 0.8644 0.9065; 0.6386 0.1445 0.1226; 0.6145 0.1444 0.3728; 0.6351 0.1443 0.6238; 0.6006 0.1405 0.8740; 0.5733 0.4097 0.1745; 0.6815 0.4070 0.4280; 0.5656 0.4114 0.6776; 0.6881 0.4098 0.9231; 0.6541 0.6406 0.1228; 0.6128 0.6398 0.3720; 0.6326 0.6434 0.6203; 0.6141 0.6502 0.8721; 0.5708 0.9060 0.1696; 0.6774 0.9065 0.4207; 0.5638 0.9085 0.6734; 0.6731 0.9066 0.9242; 0.8931 0.0993 0.1114; 0.8644 0.1064 0.3702; 0.8873 0.1052 0.6211; 0.8435 0.1222 0.8631; 0.8228 0.3398 0.1739; 0.9300 0.3412 0.4236; 0.8206 0.3411 0.6757; 0.9403 0.3375 0.9326; 0.9027 0.6152 0.1260; 0.8653 0.6093 0.3747; 0.8841 0.6084 0.6240; 0.8661 0.6114 0.8759; 0.8262 0.8440 0.1754; 0.9306 0.8457 0.4203; 0.8165 0.8446 0.6728; 0.9307 0.8593 0.9205"}}, "notes_on_the_results": {"doubts": ["The cell that is listed as tetragonal is so only on average. It has distorted with the cell's own period, and only 42% of the Hf and Zr that could have eight bonds keep them. An undistorted tetragonal phase would lie higher.", "In r²SCAN, the tetragonal phase distorted past our own limits for counting it as that phase. It ended 0.51 Å rms from the pure tetragonal phase, with 4 atoms over 0.7 Å from its sites, and 18% of the way to the antipolar phase."]}, "run_times": ["one phase's search with PET-MAD, and its r²SCAN+rVV10 relaxations in our DFT code, 5 runs (95 atoms): 831 to 2,025 s each on 4 vCPUs (AMD EPYC).", "one phase's search with PET-MAD, and its r²SCAN+rVV10 relaxations in our DFT code, 5 runs (95 atoms): 923 to 1,705 s each on 8 vCPUs (AMD EPYC).", "tighter r²SCAN+rVV10 relaxations of the phases in our DFT code, 6 runs (95 atoms): 43 to 176 s each on 8 vCPUs (AMD EPYC, Intel Xeon).", "one phase's r²SCAN+rVV10 relaxations in our DFT code as a clamped film, with starts and steps from PET-MAD, 5 runs (95 atoms): 120 to 292 s each on 8 vCPUs (AMD EPYC).", "r²SCAN+rVV10 single points in our DFT code, with a search for lower electronic states and Bader charges (95 atoms): 5,864 s on 8 vCPUs (Intel Xeon).", "the phases, bands and saddle relaxed again in r²SCAN, in our DFT code, with steps from PET-MAD (95 atoms): 5,179 s on 8 vCPUs (AMD EPYC).", "tighter r²SCAN relaxations of the phases in our DFT code (95 atoms): 565 s on 8 vCPUs (Intel Xeon).", "r²SCAN single points in our DFT code, with a search for lower electronic states (95 atoms): 1,341 s on 8 vCPUs (Intel Xeon).", "the phases, bands and saddle relaxed again in PBEsol, in our DFT code, with steps from PET-MAD (95 atoms): 1,868 s on 8 vCPUs (Intel Xeon).", "tighter PBEsol relaxations of the phases in our DFT code (95 atoms): 503 s on 8 vCPUs (Intel Xeon).", "PBEsol single points in our DFT code, with a search for lower electronic states (95 atoms): 410 s on 8 vCPUs (Intel Xeon).", "the phases, bands and saddle relaxed again in LDA, in our DFT code, with steps from PET-MAD (95 atoms): 5,838 s on 8 vCPUs (Intel Xeon).", "tighter LDA relaxations of the phases in our DFT code (95 atoms): 171 s on 8 vCPUs (Intel Xeon).", "LDA single points in our DFT code, with a search for lower electronic states (95 atoms): 180 s on 8 vCPUs (Intel Xeon).", "HSE06 single points in our DFT code, with a search for lower electronic states, 4 runs (95 atoms): 13 to 74 s each on one H100."]}